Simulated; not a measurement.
{"formula": "Ba2InReO6", "space_group": "Fm-3m", "property": "magnetic ordering temperature, exchange couplings and magnons", "method": {"name": "r²SCAN linear response, with a classical Monte Carlo", "program": "The DFT code and UppASD 6.0.2"}, "notes": ["These values belong to the calculated collinear order, which may well not be the real one, and another order would have others.", "The spins are turned slightly, with all the electrons free to relax, and the energy is mapped on E = −Σ J e·e over pairs of unit vectors, so a positive J favours parallel spins.", "The Curie–Weiss temperature is much rougher than an ordering temperature, and can have the wrong sign where couplings compete.", "A coupling's neighbours are the number of such pairs that an atom of its first site has, on average.", "The values leave out spin–orbit coupling.", "The remaining notes are on the crystal's structure and ground state.", "Without a U, r²SCAN can turn an insulating oxide or halide with moments into a metal.", "The magnetic orders were compared without spin–orbit coupling, which is strong on Re, and can change which is lowest.", "r²SCAN can give a metal moments that are too large, or that the real one lacks, and can choose the wrong order."], "caution": "Some of these results are doubtful; see the notes after them.", "values": {"curie_temperature_K": 239, "mean_field_temperature_K": 301, "curie_weiss_temperature_K": 301, "model_keeps_the_order": true, "magnon_bandwidth_meV": 104, "spin_wave_stiffness_meV_Å2": 421, "exchange_stiffness_pJ_per_m": 2.4, "mean_spins_with_what_they_induce_μB": {"Re": 2.0}, "chief_couplings": [{"pair": "Re–Re", "distance_Å": 5.83, "neighbours": 12, "J_meV": 6.48}, {"pair": "Re–Re", "distance_Å": 8.25, "neighbours": 6, "J_meV": 0.51}, {"pair": "Re–Re", "distance_Å": 10.1, "neighbours": 24, "J_meV": -0.14}]}, "structure": {"cell": {"a": 8.245}, "sites": [["Ba", "8c", 0.25, 0.25, 0.25], ["In", "4a", 0, 0, 0], ["Re", "4b", 0.5, 0.5, 0.5], ["O", "24e", 0.2609, 0, 0]], "relaxed_in": "r²SCAN", "starting_structure": "a calculated one from the Materials Cloud three-dimensional crystals database, as copied in the data set Massive Atomic Diversity"}, "ground_state": {"method": "r²SCAN", "program": "dft", "energy_above_hull_meV_per_atom": 8, "magnetic_order": "ferromagnetic"}, "notes_on_the_results": {"notes": ["An oxide or a halide without a gap is often a false metal, whose couplings can be far from the real crystal's.", "In this calculation it is a metal.", "All of one atom's couplings add up to: Re +77.7 meV. The model fades them out between 12 and 24 Å, and each sum is of the faded ones, though the chief couplings are given whole.", "In the model this order is stable against every small turn, so no spiral, canting or other order lies lower.", "The magnons are from linear spin-wave theory without anisotropy. The higher magnons would be broadened by the electrons' spin flips.", "The response is on a k-mesh of 729 points, with a smearing of 0.1 eV.", "A metal's distant couplings converge slowly. In our test on 142 metals of up to 16 atoms, by the force theorem, a k-mesh 1.5 times as fine, with the couplings faded out by 36 Å, changed the mean-field temperature by a median 1%. It changed those stiffnesses and magnon speeds that we would give as values by a median 3%, and one in ten by over 14%, and it reversed the order's stability against small turns in 9 of the metals.", "The remaining notes are on the crystal's structure and ground state.", "The Re ions lie on a symmetry axis and, by a rough count from the net moment, may have their d level partly filled. Uniform strains that split it led to no clearly lower state, but no run started from a Jahn–Teller distortion that alternates from ion to ion. So r²SCAN could have missed a gap that needs such a distortion, or an order of the orbitals or charges."]}, "run_times": {"this_property": ["r²SCAN single point with exchange couplings (10 atoms, 9×9×9 k-mesh, spin-polarised): 2.7 min on 4 vCPUs (Intel Xeon).", "UppASD, classical Heisenberg Monte Carlo temperature scan with the model's ground state and spin waves (1 spin and 190 couplings per cell, supercells of some thousands of spins): 2.6 min on 2 vCPUs (AMD EPYC).", "Together these used 16 vCPU-minutes."]}}